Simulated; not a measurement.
{"formula": "Tb7CoI12", "space_group": "R-3", "property": "relaxed structure and formation energy", "method": {"name": "r²SCAN+rVV10", "program": "our DFT code"}, "notes": ["A learned potential took the relaxation's first steps, and DFT finished it. No distortion of lower symmetry was looked for, except any that an order of spins or orbitals brings, so the crystal may be unstable against one.", "The values with spin–orbit coupling rest on a further run, with no atom moved. All the others leave it out. In our tests on six compounds, our DFT code and VASP differed by 0.01 eV per atom on average in the coupling's effect on the formation energy.", "The hull is built from a list of measured and predicted phases of these elements, in the same method. Most of those were relaxed by a learned potential and then loosely by DFT, which in a few left the potential's cell as it was.", "A label such as Tb1 counts that element's sites, in the structure's order.", "Our list of phases has no other structure of this formula, so none was compared.", "Tb is calculated as trivalent, with its 4f electrons held in the core, so their moment and levels are left out. Its PAW file is pslibrary's, regenerated with an added f projector that was set by agreement with VASP.", "Holding 4f in the core leaves false steps in formation energy from one lanthanide to the next. The energy above the hull mostly cancels these steps. A frozen 4f shell overstates the lanthanides' contraction. In our r²SCAN tests against measured cells, insulators' volumes were typically 2% too large with Pr or Nd and 1 to 2% too small with Dy to Tm, against 0.5% too large with Y, La or Lu.", "Its values with spin–orbit coupling are our DFT code's without it, plus the changes that VASP finds in r²SCAN, since our DFT code can't add it with our PAW files that hold 4f electrons in the core."], "caution": "Some of these results are doubtful; see the notes after them.", "values": {"formation_energy_eV_per_atom": -1.419, "energy_above_hull_meV_per_atom": 0, "band_gap_eV": 0.29, "gap_is_direct": false, "least_direct_gap_eV": 0.33, "density_g_per_cm3": 6.15, "volume_Å3_per_atom": 36.39, "magnetic_order_without_4f_moments": "none", "formation_energy_with_spin_orbit_eV_per_atom": -1.4, "band_gap_with_spin_orbit_eV": 0.27, "least_direct_gap_with_spin_orbit_eV": 0.32, "dimensions_of_bonding": 3, "is_polar": false, "nearest_neighbours_Å": {"Tb–Co": 2.6, "Tb–I": 3.03}, "neighbours": {"Tb1": "6 I at 3.03 Å [TbI₆ octahedron]", "Tb2": "1 Co at 2.60 Å, 5 I at 3.10 to 3.34 Å and 4 Tb (2 at 3.64 and 2 at 3.72 Å)", "Co": "6 Tb at 2.60 Å [octahedron]", "I1": "3 Tb (1 at 3.10, 1 at 3.13 and 1 at 3.34 Å)", "I2": "3 Tb (1 at 3.03, 1 at 3.18 and 1 at 3.19 Å)"}, "lowest_mixture_of_other_formulas": [{"formula": "Tb6CoI10", "space_group": "P-1", "share_of_atoms": 0.85, "formation_energy_eV_per_atom": -1.393, "structure_is_by_analogy": true}, {"formula": "TbI2", "space_group": "R3m", "share_of_atoms": 0.15, "formation_energy_eV_per_atom": -1.499, "structure_is_from": "Alexandria"}], "energy_above_that_mixture_meV_per_atom": -10}, "structure": {"cell": {"a": 15.34, "c": 10.715}, "sites": [["Tb", "3a", 0, 0, 0], ["Tb", "18f", 0.043, 0.1563, 0.3629], ["Co", "3b", 0, 0, 0.5], ["I", "18f", 0.0162, 0.5874, 0.1601], ["I", "18f", 0.0508, 0.1819, 0.8389]], "relaxed_in": "r²SCAN+rVV10", "before_relaxation": {"source": "a calculated one from the Materials Project", "space_group": "R-3", "cell": {"a": 15.558, "c": 10.89}, "sites": [["Tb", "3a", 0, 0, 0], ["Tb", "18f", 0.0421, 0.1548, 0.3654], ["Co", "3b", 0, 0, 0.5], ["I", "18f", 0.0181, 0.5867, 0.159], ["I", "18f", 0.0498, 0.1779, 0.8372]]}}, "notes_on_the_results": {"notes": ["With a gap as narrow as this crystal's, r²SCAN+rVV10 can put the wrong valley lowest, as it does in Ge.", "Through its 6 I, Tb1 shares edges with 6 Tb. Through its 5 I, Tb2 shares edges with 2 Tb, and corners with 6 Tb (Tb–I–Tb 71 to 169°). That count leaves out Co.", "The formation energy is relative to hcp Tb (taken without spin, though weak 5d moments would lower that metal by about 20 meV per atom in r²SCAN with 4f frozen), ferromagnetic fcc Co (lower in r²SCAN+rVV10 than its usual form) and solid I₂.", "The relaxed crystal is itself among the listed phases, one from the Materials Project, and the Materials Project or the COD lists a sample in its space group.", "No lower state came from starting with parallel or opposed spins.", "The band gap is indirect, from the zone-boundary point k = (0.5, 0.5, 0) to a point near k = (0, 0, 0.52). The least direct gap lies at the zone-boundary point k = (0.5, 0, 0.5). Here k is in the reciprocal axes of the conventional cell.", "In VASP's r²SCAN, the gap with spin–orbit coupling is 0.28 eV, against 0.31 eV without it. Spin–orbit coupling changes the gap by at most a third, and on average narrows the direct gaps by under a third of the least one, so the bands are taken not to be inverted by it. Its band edges weren't searched for again with spin–orbit coupling, so its gap with that may be too wide.", "In r²SCAN+rVV10, a gap as narrow as this crystal's is often half the real one, or less."], "on_the_method": {"known_error": "On compounds with a large volume per atom in our tests, it missed measured formation enthalpies by 0.06 eV per atom and volumes by 1.7% on average. Its competing phases and elements may have used any of our builds. Put on one zero, their energies agreed within 0.13 meV per atom in nine of ten, but about one magnetic run in fifty ended in another state."}}, "run_times": {"relaxation_and_ground_state": ["The learned potential PET-OMat, first guess at the structure, which DFT may not use (20 atoms): 12 s on 4 vCPUs (Intel Xeon).", "Our DFT code, r²SCAN+rVV10 single point, 8 runs: from 12 s (20 atoms, 3×3×3 k-mesh, spin-polarised, light settings) to 2.3 min (40 atoms, 16 k-points, spin-polarised, light settings) on 16 vCPUs (AMD EPYC), summing to 5.1 min.", "Our DFT code, r²SCAN+rVV10 single point (20 atoms, 3×3×3 k-mesh, light settings): 17 s on 4 vCPUs (AMD EPYC).", "Our DFT code, r²SCAN+rVV10 relaxation, 2 runs (20 atoms): 10 s (4×4×4 k-mesh, 2 steps) and 30 s (3×3×3 k-mesh, 6 steps) on 16 vCPUs (AMD EPYC).", "Our DFT code, r²SCAN+rVV10 single point with band energies, 2 runs (20 atoms, 28 k-points): 21 s (bands at 36 k-points) and 28 s (bands at 46 k-points) on 16 vCPUs (AMD EPYC)."]}}